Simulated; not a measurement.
{"formula": "ZrAsP", "space_group": "P4/nmm", "property": "plasma frequency and Fermi velocity", "method": {"name": "r²SCAN", "program": "The DFT code and BoltzTraP2 26.3.1", "known_error": "In our tests on 28 metals, its plasma frequencies missed the measured ones by 13% in the median and were mostly too high, most of all in the magnets Fe and FeSn, at 1.7 and 2.6 times the measured."}, "notes": ["BoltzTraP2 interpolated the bands from 455 irreducible k-points. The sums over the Fermi surface are at 300 K, without spin–orbit coupling. The plasma frequency is Drude's, unscreened. All electrons are taken to have one mean free path λ, which isn't calculated. Correlations that make electrons heavier are left out."], "values": {"plasma_frequency_eV": 5.03, "rms_fermi_velocity_1e5_m_per_s": 7.04, "resistivity_times_mean_free_path_1e-16_ohm_m2": 15.3, "lowest_plasma_frequency_eV": 2.11, "highest_plasma_frequency_eV": 5.98, "resistivity_times_mean_free_path_along_best_axis_1e-16_ohm_m2": 11.0, "resistivity_times_mean_free_path_along_worst_axis_1e-16_ohm_m2": 67.7}, "structure": {"origin_choice": 2, "cell": {"a": 3.643, "c": 8.086}, "sites": [["Zr", "2c", 0.25, 0.25, 0.2563], ["As", "2c", 0.25, 0.25, 0.6177], ["P", "2a", 0.75, 0.25, 0]], "relaxed_in": "r²SCAN", "starting_structure": "a calculated one from the Alexandria database"}, "ground_state": {"method": "r²SCAN", "program": "dft", "energy_above_hull_meV_per_atom": 42, "magnetic_order": "none"}, "notes_on_the_results": {"notes": ["The plasma frequency is 5.98 eV in the ab plane and 2.11 along c, with a root mean square of 5.03. On their own k-mesh, these sums have 0.35 states per eV and atom at the Fermi level.", "The resistivity times λ is 11.0 × 10⁻¹⁶ Ω m² in the ab plane and 67.7 along c, with a harmonic mean of 15.3."]}, "run_times": {"this_property": ["r²SCAN single point with band energies, 4 runs (6 atoms, 432 k-points): from 11 s (bands at 75 k-points) to 17 s (bands at 320 k-points) on 4 vCPUs (AMD EPYC), summing to 58 s.", "r²SCAN single point with band energies (6 atoms, 432 k-points, bands at 455 k-points): 7 s on 16 vCPUs (AMD EPYC).", "BoltzTraP2, band interpolation and Boltzmann transport, 3 runs (6 atoms, 5 bands): from 5 s (192 irreducible k-points) to 7 s (75 irreducible k-points) on 4 vCPUs (AMD EPYC), summing to 18 s.", "Together these used 6.9 vCPU-minutes."]}}